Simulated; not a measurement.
{"formula": "MnSeI", "space_group": "Pmmn", "property": "band gap", "method": {"name": "HSE06, without phonons or spin–orbit coupling", "program": "dft", "known_error": "In our tests HSE06 and r²SCAN disagreed on which magnets are half-metals, as on Co₂MnSi and Co₂FeSi, and we have no test of one spin's gap against measurement."}, "notes": ["HSE06 exaggerates a metal's splitting of the spins, and can make a half-metal of one that really has no such gap, or no moments.", "The calculation keeps the crystal's symmetry, so it could miss a gap that needs orbitals or charges to order, or atoms to pair.", "The remaining notes are on the crystal's structure and ground state.", "Without a U, r²SCAN+rVV10 can turn an insulating oxide or halide with moments into a metal.", "r²SCAN+rVV10 can give a metal moments that are too large, or that the real one lacks, and can choose the wrong order.", "r²SCAN's large moments on Mn made several metals' volumes over 5% too large in our tests."], "caution": "The crystal's structure or ground state is in some doubt; see the notes after the results.", "structure": {"origin_choice": 2, "cell": {"a": 3.781, "b": 5.168, "c": 8.576}, "sites": [["Mn", "2a", 0.25, 0.25, 0.1208], ["Se", "2b", 0.25, 0.75, 0.0806], ["I", "2b", 0.25, 0.75, 0.6475]], "relaxed_in": "r²SCAN+rVV10", "starting_structure": "a calculated one from the Alexandria database"}, "values": {"band_gap_eV": 0.0, "gap_of_one_spin_eV": 2.73}, "ground_state": {"method": "r²SCAN+rVV10", "program": "dft", "energy_above_hull_meV_per_atom": 72, "band_gap_eV": 0.0, "band_gap_with_spin_orbit_eV": 0.0, "magnetic_order": "ferromagnetic"}, "notes_on_the_results": {"notes": ["It is a half-metal in HSE06: the minority spin has a gap of 2.73 eV, with the Fermi level about 0.7 eV above the gap's lower edge.", "In r²SCAN+rVV10 it is a half-metal too.", "The remaining notes are on the crystal's structure and ground state.", "The crystal's relaxation moved far from the starting structure.", "The crystal's relaxation began in space group P2_1/m with 6 atoms in the primitive cell, and ended within 0.03 Å of the higher symmetry of space group Pmmn."]}, "run_times": {"this_property": ["HSE06 single point with band energies, 2 runs (6 atoms, 108 k-points, bands at 10 k-points, spin-polarised): 99 s to 1.7 min each on 16 vCPUs (Intel Xeon).", "PBEsol+U single point, 2 runs (6 atoms, 18 k-points, spin-polarised): 8 to 9 s each on 4 vCPUs (Intel Xeon).", "PBEsol+U search for the lowest filling of the orbitals (6 atoms, 18 k-points, spin-polarised, light settings): 9 s on 4 vCPUs (Intel Xeon).", "Together these used 55 vCPU-minutes."]}}